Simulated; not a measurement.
{"formula": "Nb6VW5", "space_group": "Immm", "property": "relaxed structure and formation energy", "method": {"name": "r²SCAN", "program": "our DFT code", "known_error": "On magnetic metals in our tests, it missed measured formation enthalpies by 0.08 eV per atom and volumes by 2% on average. Its competing phases and elements may have used any of our builds. Put on one zero, their energies agreed within 0.13 meV per atom in nine of ten, but about one magnetic run in fifty ended in another state."}, "notes": ["A learned potential took the relaxation's first steps, and DFT finished it. No distortion of lower symmetry was looked for, except any that an order of spins or orbitals brings, so the crystal may be unstable against one.", "The values with spin–orbit coupling rest on a further run, with no atom moved and the spins started along c. All the others leave it out. In our tests on six compounds, our DFT code and VASP differed by 0.01 eV per atom on average in the coupling's effect on the formation energy.", "The hull is built from a list of measured and predicted phases of these elements, in the same method. Most of those were relaxed by a learned potential and then loosely by DFT, which in a few left the potential's cell as it was.", "In our tests the cohesive energies of 22 transition metals missed by 0.4 eV per atom on average, and a compound carries its elements' errors in proportion.", "The states at the Fermi level are averaged over about 0.1 eV.", "A label such as Nb1 counts that element's sites, in the structure's order.", "The formation energy is relative to bcc Nb, bcc V and bcc W.", "Our list of phases has no other structure of this formula, so none was compared.", "r²SCAN can give a metal moments that are too large, or that the real one lacks, and can choose the wrong order."], "caution": "Some of these results are doubtful; see the notes after them.", "values": {"formation_energy_eV_per_atom": -0.026, "energy_above_hull_meV_per_atom": 34, "cohesive_energy_eV_per_atom": 6.95, "band_gap_eV": 0.0, "states_at_fermi_level_per_eV_per_atom": 0.69, "unenhanced_sommerfeld_coefficient_mJ_per_K2_per_mol_of_atoms": 1.63, "density_g_per_cm3": 12.62, "volume_Å3_per_atom": 16.74, "magnetic_order": "antiferromagnetic", "kind_of_order_is_decided_in_this_method": false, "net_moment_μB_per_formula_unit": 0.0, "formation_energy_with_spin_orbit_eV_per_atom": -0.013, "band_gap_with_spin_orbit_eV": 0.0, "states_at_fermi_level_with_spin_orbit_per_eV_per_atom": 0.69, "dimensions_of_bonding": 3, "is_polar": false, "nearest_neighbours_Å": {"Nb–W": 2.77, "Nb–V": 2.79}, "neighbours": {"Nb1": "6 W (2 at 2.77 and 4 at 2.79 Å), 2 V at 2.79 Å and 6 Nb (1 at 3.21 and 5 at 3.23 Å)", "Nb2": "7 W (5 at 2.79, 1 at 2.80 and 1 at 2.81 Å), 1 V at 2.80 Å and 6 Nb (1 at 3.21, 3 at 3.22 and 2 at 3.23 Å)", "V": "8 Nb (4 at 2.79 and 4 at 2.80 Å) and 6 W (4 at 3.21 and 2 at 3.22 Å)", "W1": "8 Nb (4 at 2.79 and 4 at 2.80 Å), 2 V at 3.22 Å and 4 W at 3.23 Å", "W2": "8 Nb (2 at 2.77, 4 at 2.79 and 2 at 2.81 Å), 2 V at 3.21 Å and 4 W (2 at 3.22 and 2 at 3.24 Å)", "W3": "8 Nb at 2.79 Å and 6 W (2 at 3.22, 2 at 3.23 and 2 at 3.24 Å)"}, "lowest_mixture_of_other_formulas": [{"formula": "NbW", "space_group": "Fd-3m", "share_of_atoms": 0.778, "formation_energy_eV_per_atom": -0.058, "structure_is_from": "OQMD"}, {"formula": "Nb2V3W", "space_group": "R-3m", "share_of_atoms": 0.167, "formation_energy_eV_per_atom": -0.089, "structure_is_from": "Alexandria"}, {"formula": "Nb", "share_of_atoms": 0.056}], "energy_above_that_mixture_meV_per_atom": 34}, "structure": {"cell": {"a": 4.557, "b": 6.439, "c": 13.696}, "sites": [["Nb", "4g", 0, 0.2507, 0], ["Nb", "8l", 0, 0.2496, 0.3329], ["V", "2b", 0, 0.5, 0.5], ["W", "2c", 0.5, 0.5, 0], ["W", "4i", 0, 0, 0.1648], ["W", "4j", 0.5, 0, 0.333]], "relaxed_in": "r²SCAN", "before_relaxation": {"source": "a calculated one from the Alexandria database", "space_group": "Immm", "cell": {"a": 4.583, "b": 6.476, "c": 13.698}, "sites": [["Nb", "4g", 0, 0.2489, 0], ["Nb", "8l", 0, 0.2505, 0.3338], ["V", "2b", 0, 0.5, 0.5], ["W", "2c", 0.5, 0.5, 0], ["W", "4i", 0, 0, 0.1655], ["W", "4j", 0.5, 0, 0.3334]]}}, "notes_on_the_results": {"notes": ["The magnetic order is undecided, since the lowest states are too close to rank with confidence."]}, "run_times": {"relaxation_and_ground_state": ["The learned potential PET-OMat, first guess at the structure, which DFT may not use (12 atoms): 7 s on 4 vCPUs (Intel Xeon).", "Our DFT code, r²SCAN single point, 3 runs (12 atoms): from 15 s (160 k-points, light settings) to 26 s (160 k-points, spin-polarised, light settings) on 4 vCPUs (AMD EPYC), summing to 58 s.", "Our DFT code, r²SCAN single point, 11 runs (spin-polarised): from 9 s (12 atoms, 240 k-points, light settings) to 74 s (24 atoms, 288 k-points) on 16 vCPUs (AMD EPYC), summing to 4.9 min.", "Our DFT code, r²SCAN relaxation, 4 runs (spin-polarised): from 25 s (12 atoms, 192 k-points, 7 steps) to 85 s (24 atoms, 288 k-points, 4 steps) on 16 vCPUs (AMD EPYC), summing to 3.3 min.", "Our DFT code, r²SCAN single point with band energies (24 atoms, 288 k-points, bands at 178 k-points, spin-polarised): 2.5 min on 16 vCPUs (AMD EPYC).", "Our DFT code, r²SCAN single point with density of states (24 atoms, 54 k-points, 432-point k-mesh for the density of states, spin-polarised): 73 s on 16 vCPUs (AMD EPYC).", "Our DFT code, r²SCAN+SOC single point with density of states (24 atoms, 54 k-points, 432-point k-mesh for the density of states): 2.9 min on 16 vCPUs (AMD EPYC).", "Together these used 4.0 vCPU-hours."]}}